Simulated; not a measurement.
{"formula": "FeV2O4", "space_group": "I4_1/a", "property": "infrared spectrum", "method": {"name": "r²SCAN+U (U = 2.5 eV on Fe and 1 eV on V), from the harmonic vibrations at Γ and the Born charges, with those charges from Berry phases, and with the electronic permittivity in HSE06", "program": "dft", "known_error": "In our tests of r²SCAN on 200 measured infrared and Raman lines of 41 crystals, half of the frequencies were within 1.6% and nine in ten within 7%, soft ones worst, but no intensity was compared with a measurement; none of those tests was on a magnet."}, "notes": ["In our tests HSE06's electronic permittivity was 5% below the measured one in MnO, and 7 to 25% below PBEsol+U's in four oxides.", "By symmetry, the optical modes are 3Ag + 4Bg + 4Eg, seen in Raman spectra alone; 6Au + 6Eu, seen in infrared spectra alone; and 6Bu, seen in neither.", "The magnetic order has less symmetry than the atoms, and the modes are averaged over its domains, so any splitting that it causes is left out.", "The lines are at their harmonic, transverse frequencies. Stability away from Γ wasn't calculated. Intensities are areas, averaged over directions and for a mole of the formula as it's written. A relative one has the largest as 100, and is null where symmetry forbids the line. Brackets give the direction of the field that is absorbed. Only the main shares of the kinetic energy are given. A line with no motion named may still stretch bonds.", "The remaining notes are on the crystal's structure and ground state.", "A non-collinear magnetic order, of which none was calculated, may be lower.", "In our tests on oxides, the gap in r²SCAN with a U missed measured ones by 0.5 eV on average, and was about as often too wide as too narrow.", "r²SCAN+U can choose the wrong magnetic order, or give one to a crystal that really has none.", "With a U, an order of the d orbitals can distort a crystal far more than it really does."], "caution": "The crystal's structure or ground state is in some doubt; see the notes after the results.", "values": {"infrared_active_lines": 12, "strongest_line_cm-1": 425, "its_intensity_km_per_mol": 2102, "total_intensity_km_per_mol": 6037, "highest_polar_longitudinal_frequency_cm-1": 705, "lines": [{"frequency_cm-1": 127, "symmetry": "Eu (⊥ c)", "relative_intensity": 18, "raman_active": false, "kinetic_energy": "Fe 55%, V 26%, O 18%"}, {"frequency_cm-1": 161, "symmetry": "Eg", "relative_intensity": null, "raman_active": true, "kinetic_energy": "Fe 97%"}, {"frequency_cm-1": 166, "symmetry": "Eu (⊥ c)", "relative_intensity": 2, "raman_active": false, "kinetic_energy": "V 82%, O 17%"}, {"frequency_cm-1": 191, "symmetry": "Bu", "relative_intensity": null, "raman_active": false, "kinetic_energy": "V 82%, O 18%"}, {"frequency_cm-1": 204, "symmetry": "Bg", "relative_intensity": null, "raman_active": true, "kinetic_energy": "Fe 92%"}, {"frequency_cm-1": 208, "symmetry": "Au (∥ c)", "relative_intensity": 0, "raman_active": false, "kinetic_energy": "Fe 50%, V 34%, O 16%"}, {"frequency_cm-1": 250, "symmetry": "Bu", "relative_intensity": null, "raman_active": false, "kinetic_energy": "V 96%"}, {"frequency_cm-1": 254, "symmetry": "Au (∥ c)", "relative_intensity": 6, "raman_active": false, "kinetic_energy": "V 87%"}, {"frequency_cm-1": 290, "symmetry": "Eg", "relative_intensity": null, "raman_active": true, "kinetic_energy": "O 100%", "motion": "stretches V–O"}, {"frequency_cm-1": 336, "symmetry": "Eu (⊥ c)", "relative_intensity": 16, "raman_active": false, "kinetic_energy": "V 66%, Fe 17%, O 17%"}, {"frequency_cm-1": 363, "symmetry": "Ag", "relative_intensity": null, "raman_active": true, "kinetic_energy": "O 100%", "motion": "stretches V–O"}, {"frequency_cm-1": 377, "symmetry": "Au (∥ c)", "relative_intensity": 0, "raman_active": false, "kinetic_energy": "V 67%, Fe 18%"}, {"frequency_cm-1": 383, "symmetry": "Eu (⊥ c)", "relative_intensity": 33, "raman_active": false, "kinetic_energy": "O 72%, V 28%", "motion": "stretches V–O"}, {"frequency_cm-1": 392, "symmetry": "Au (∥ c)", "relative_intensity": 56, "raman_active": false, "kinetic_energy": "O 62%, V 38%", "motion": "stretches V–O"}, {"frequency_cm-1": 402, "symmetry": "Bu", "relative_intensity": null, "raman_active": false, "kinetic_energy": "O 82%, V 18%", "motion": "stretches V–O"}, {"frequency_cm-1": 404, "symmetry": "Bg", "relative_intensity": null, "raman_active": true, "kinetic_energy": "O 100%", "motion": "stretches V–O"}, {"frequency_cm-1": 413, "symmetry": "Ag", "relative_intensity": null, "raman_active": true, "kinetic_energy": "O 100%", "motion": "stretches V–O"}, {"frequency_cm-1": 425, "symmetry": "Eu (⊥ c)", "relative_intensity": 100, "raman_active": false, "kinetic_energy": "O 66%, V 34%", "motion": "stretches V–O"}, {"frequency_cm-1": 440, "symmetry": "Bu", "relative_intensity": null, "raman_active": false, "kinetic_energy": "O 54%, V 46%", "motion": "stretches V–O"}, {"frequency_cm-1": 448, "symmetry": "Eg", "relative_intensity": null, "raman_active": true, "kinetic_energy": "O 99%"}, {"frequency_cm-1": 456, "symmetry": "Au (∥ c)", "relative_intensity": 7, "raman_active": false, "kinetic_energy": "O 91%", "motion": "stretches V–O"}, {"frequency_cm-1": 459, "symmetry": "Bu", "relative_intensity": null, "raman_active": false, "kinetic_energy": "V 52%, O 48%"}, {"frequency_cm-1": 497, "symmetry": "Bg", "relative_intensity": null, "raman_active": true, "kinetic_energy": "O 96%", "motion": "stretches V–O"}, {"frequency_cm-1": 556, "symmetry": "Bg", "relative_intensity": null, "raman_active": true, "kinetic_energy": "O 96%", "motion": "stretches Fe–O and V–O"}, {"frequency_cm-1": 563, "symmetry": "Eu (⊥ c)", "relative_intensity": 25, "raman_active": false, "kinetic_energy": "O 82%, V 18%", "motion": "stretches V–O and Fe–O"}, {"frequency_cm-1": 578, "symmetry": "Eg", "relative_intensity": null, "raman_active": true, "kinetic_energy": "O 99%"}, {"frequency_cm-1": 588, "symmetry": "Au (∥ c)", "relative_intensity": 24, "raman_active": false, "kinetic_energy": "O 79%, V 19%", "motion": "stretches V–O and Fe–O"}, {"frequency_cm-1": 627, "symmetry": "Bu", "relative_intensity": null, "raman_active": false, "kinetic_energy": "O 94%", "motion": "stretches V–O and Fe–O"}, {"frequency_cm-1": 664, "symmetry": "Ag", "relative_intensity": null, "raman_active": true, "kinetic_energy": "O 100%", "motion": "stretches Fe–O and V–O"}]}, "structure": {"origin_choice": 2, "cell": {"a": 5.997, "c": 8.474}, "sites": [["Fe", "4a", 0, 0.25, 0.125], ["V", "8d", 0, 0, 0.5], ["O", "16f", 0.0079, 0.0209, 0.7363]], "relaxed_in": "r²SCAN+U (U = 2.5 eV on Fe and 1 eV on V)", "starting_structure": "a measured one from the Crystallography Open Database"}, "ground_state": {"method": "r²SCAN+U", "program": "dft", "energy_above_hull_meV_per_atom": 0, "magnetic_order": "ferrimagnetic"}, "notes_on_the_results": {"notes": ["The Born charges, as means over directions and each element's atoms, are 2.69 for Fe, 3.41 for V and −2.38 for O. A flat surface's strongest phonon polariton, at which the permittivity is −1, lies at 663 cm⁻¹.", "The remaining notes are on the crystal's structure and ground state.", "The crystal's structure is within 0.1 Å of space group Fd-3m.", "The crystal's relaxation began in space group Fd-3m with 14 atoms in the primitive cell, and didn't keep that symmetry.", "The lowest calculated mixture of competing phases rests on the fitted energy of Fe, with which that metal's compounds are usually off by 0.1 eV for each of its atoms, and seldom by over 0.3. Alloys and other metal-rich compounds of Fe are left out in r²SCAN+U, and one of them might lower the mixture."]}, "run_times": {"this_property": ["r²SCAN+U finite-difference Γ-point phonons with their ground state (14 atoms, 210 k-points, spin-polarised): 37 min on 16 vCPUs (AMD EPYC).", "r²SCAN+U single point with Berry-phase polarisation, 43 runs (14 atoms, 7×7×7 k-mesh, spin-polarised): 1.8 to 3.4 min each on 16 vCPUs (AMD EPYC), summing to 1.9 h.", "HSE06 single point (14 atoms, 60 k-points, spin-polarised): 25 min on 16 vCPUs (AMD EPYC).", "HSE06 DFPT permittivity and Born charges with their ground state (14 atoms, 60 k-points, spin-polarised): 40 min on 32 vCPUs (AMD EPYC).", "Together these used 69 vCPU-hours."]}}